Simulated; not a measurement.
{"formula": "Ce2AgS4", "space_group": "Fdd2", "property": "band gap", "method": {"name": "HSE06, without phonons or spin–orbit coupling", "program": "dft", "known_error": "In our tests HSE06 left no gap in two magnets that are measured to have one of about 1 eV or more."}, "notes": ["The calculation keeps the crystal's symmetry, so it could miss a gap that needs orbitals or charges to order, or atoms to pair.", "The remaining notes are on the crystal's structure and ground state.", "r²SCAN leaves the 4f electron of trivalent Ce at the Fermi level, which can make an insulator a metal. A partly filled 4f shell has several states in r²SCAN, and a calculation can end in one that is up to 0.1 eV per atom above the lowest.", "r²SCAN can give a metal moments that are too large, or that the real one lacks, and can choose the wrong order."], "caution": "The crystal's structure or ground state is in some doubt; see the notes after the results.", "structure": {"cell": {"a": 11.232, "b": 13.648, "c": 8.553}, "sites": [["Ag", "8a", 0, 0, 0], ["Ce", "16b", 0.0517, 0.2301, 0.8645], ["S", "16b", 0.0228, 0.1256, 0.5829], ["S", "16b", 0.0886, 0.1413, 0.1637]], "relaxed_in": "r²SCAN", "starting_structure": "a guess, made by putting other elements into another crystal's structure, and relaxing or resizing it with learned potentials"}, "values": {"band_gap_eV": 0.0}, "ground_state": {"method": "r²SCAN", "program": "dft", "energy_above_hull_meV_per_atom": 1, "band_gap_eV": 0.0, "magnetic_order": "ferromagnetic", "kind_of_order_is_decided_in_this_method": false}, "notes_on_the_results": {"notes": ["Neither spin has a gap at the Fermi level in HSE06.", "The remaining notes are on the crystal's structure and ground state.", "The magnetic order is undecided, since the lowest states are too close to rank with confidence."]}, "run_times": {"this_property": ["HSE06 single point with band energies, 2 runs (14 atoms, 45 k-points, bands at 10 k-points, spin-polarised): 19 to 40 min each on 16 vCPUs.", "PBEsol+U single point, with its SCF unconverged, 2 runs (14 atoms, 2×2×2 k-mesh, spin-polarised): 8.4 to 10 min each on 4 vCPUs (Intel Xeon).", "PBEsol+U single point, 2 runs (14 atoms, 2×2×2 k-mesh, spin-polarised): 39 s to 5.3 min each on 4 vCPUs (Intel Xeon).", "PBEsol+U search for the lowest filling of the orbitals (14 atoms, 2×2×2 k-mesh, spin-polarised, light settings): 3.3 min on 4 vCPUs (Intel Xeon).", "Together these used 17 vCPU-hours."]}}